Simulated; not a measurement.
{"fragment": "CH3CHC", "formula": "C3H4", "face": "Rh(211)", "about": "Part of a network of reactions for the thermal atomic layer deposition of Rh on itself. The slab was cut from the crystal at rev-vdW-DF2's lattice (a = 3.811 Å), and is 8.4 Å thick, with its lowest 50% of atoms held. It has (111) terraces three atoms wide, between (100) steps. In rev-vdW-DF2's tests of this slab with Cl, CO and an adatom, a finer k-mesh than the energies' moved an energy of adsorption by up to 0.02 eV (1.3%), a wider cell (where the site was the same) by 0.006 eV (0.4%), and more held layers by 0.03 eV (1.7%), where the percentages are of those energies' mean size. The clean slab has no moment in rev-vdW-DF2, but r²SCAN+rVV10 has a magnetic state that is 2 meV an atom lower, which isn't used.", "method": "Plane-wave PAW DFT. rev-vdW-DF2 made the structures and vibrations, from starts that learned potentials proposed, and r²SCAN+rVV10, optB88-vdW and RPBE are single points on those structures. optB88-vdW is close kin to rev-vdW-DF2, so their agreement shows little, and RPBE has no dispersion, so it binds large fragments too weakly. A star marks what is adsorbed. Each fragment is alone in its cell on a clean face, where a film that grows is crowded and rough. Energies are electronic, with no zero-point energy unless they say so. The slab is Rh72, with its lowest 36 atoms held, in a cell of 1.07 nm² by 25 Å, with a dipole correction. Its k-mesh is 2×2 shifted for structures and 3×3 for energies, which are extrapolated from a Gaussian smearing of 0.2 eV. Each energy had a search for lower electronic states. rev-vdW-DF2's also tested for a magnet, and the other methods have spin only where it found one. Free molecules and solids were relaxed in rev-vdW-DF2 too, in cells and meshes of their own, and each method has one cutoff for them and the slab. Atoms count as bonded within 1.22 times the sum of their covalent radii plus 0.1 Å, and hollows of different stacking aren't told apart. Wavenumbers are with the slab held still, so by the reduced mass the stretch of a bond to one of its atoms is too low, by up to about half where that atom is much the lighter.", "search": "The learned potential PET-MAD relaxed 112 starts, which were made by docking it at random sites. It then tried 64 changes to the lowest. Another learned potential relaxed 144 more starts. DFT relaxed 5 of the proposed structures.", "known_errors": ["Against 9 binding energies of H, O and small molecules on Ru, Rh and Ir, derived from measurements, the mean absolute error was 0.33 eV (29% of the mean size) in rev-vdW-DF2, 0.49 (43%) in r²SCAN+rVV10, 0.33 (29%) in optB88-vdW and 0.29 (25%) in RPBE. In rev-vdW-DF2, all of them were too strong. RPBE's error is mostly that of NH₃ and two alkanes, which it binds too weakly or not at all. In rev-vdW-DF2, 7 differences between them of over 0.2 eV (0.61 on average) were 25% off, and 100% had the right sign. So rev-vdW-DF2 missed our pass mark (0.2 eV and 25%, with differences under 50% off and 85% right in sign). Trends between faces are barely tested. No measured case had a halogen, a precursor or a large ligand, or was on Mo or a compound.", "A random 75 early fragments were searched again, about three times as hard and from another seed. In rev-vdW-DF2 that found a state over 0.1 eV lower (3% of a mean formation energy) in 6 of them, by at most 0.8 eV. The larger ones among them had had about 50 to 65 starts on PET-MAD, where later ones have 112."], "formation_energy_eV": {"reaction": "3 CH4(g) → CH3CHC* + 4 H2(g)", "rev-vdW-DF2": 1.91, "r²SCAN+rVV10": 2.02, "optB88-vdW": 1.99, "RPBE": 3.09, "range": "1.18 eV, 52% of their mean size (0.11 eV without RPBE)", "signs": "agree"}, "in_rev-vdW-DF2": {"bonded": "C to 3 Rh; C to 1 Rh", "bonds_to_the_slab_Å": {"C1–Rh(s)": [2.0, 2.01, 2.02], "C2–Rh(s)": [2.19]}, "own_bonds_Å": {"C1–C2": 1.45, "C2–H3": 1.12, "C2–C4": 1.52, "C4–H5": 1.1, "C4–H6": 1.1, "C4–H7": 1.1}, "bader_charge_e": -0.34, "bader_charges_e": {"C1": -0.33, "C2": -0.1, "H3": 0.01, "C4": 0.03, "H5": 0.02, "H6": 0.01, "H7": 0.02}, "work_function_eV": {"clean": 5.15, "with_it": 4.8}, "d_band_centre_of_the_bonded_atoms_when_clean_eV": -1.8, "largest_move_of_a_slab_atom_Å": 0.14, "wavenumbers_cm-1": "65 138 182 256 326 348 436 548 783 892 995 1015 1121 1257 1340 1413 1422 2686 2911 2975 3007", "poses_and_their_eV_above_it_on_the_structures_mesh": [["C to 3 Rh; C to 1 Rh", 0.0], ["C to 4 Rh; C to 1 Rh", 0.01], ["C to 3 Rh; C to 1 Rh", 0.04], ["C to 3 Rh; C to 1 Rh", 0.09], ["C to 4 Rh; C to 1 Rh", 0.15]], "structure_Å": "C1 0.00 0.00 0.09; C2 -0.78 -0.46 1.21; H3 -0.36 -1.38 1.69; C4 -1.25 0.54 2.26; H5 -0.40 0.82 2.91; H6 -2.03 0.11 2.90; H7 -1.64 1.45 1.79; Rh(s) 0.92 -1.12 -1.29; Rh(s) -1.20 0.63 -1.40; Rh(s) 1.24 1.44 -0.58; Rh(s) -2.52 -1.13 0.06"}, "run_times": ["a search for a fragment's poses with the learned potential PET-MAD (79 atoms): 354 s on 16 vCPUs (AMD EPYC).", "relaxations with a learned potential, and not DFT (79 atoms): 24 s on one shared H100.", "rev-vdW-DF2 relaxation of a slab, 6 runs (72 to 79 atoms): 34 to 235 s each on 16 vCPUs (AMD EPYC, Intel Xeon).", "rev-vdW-DF2 single point on a slab, with a search for lower electronic states, 4 runs (72 to 79 atoms): 25 to 684 s each on 16 vCPUs (AMD EPYC, Intel Xeon).", "r²SCAN+rVV10 single point on a slab, with a search for lower electronic states, 2 runs (72 to 79 atoms): 122 to 190 s each on 16 vCPUs (AMD EPYC).", "optB88-vdW single point on a slab, with a search for lower electronic states, 2 runs (72 to 79 atoms): 38 to 76 s each on 16 vCPUs (AMD EPYC).", "RPBE single point on a slab, with a search for lower electronic states, 2 runs (72 to 79 atoms): 29 to 41 s each on 16 vCPUs (AMD EPYC).", "rev-vdW-DF2 force constants of an adsorbate by finite differences in the DFT code, 2 runs (79 atoms): 369 to 560 s each on 16 vCPUs (AMD EPYC, Intel Xeon)."]}